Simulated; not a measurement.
{"formula": "La4AmN5", "space_group": "I4", "property": "electric field gradients and quadrupole couplings", "method": {"name": "r²SCAN", "program": "dft", "known_error": "In our tests on 74 crystals, none a known magnet or with a U, 83 quadrupole couplings lay typically 10% from the measured ones, but small ones can be far off, and in four salts with nearly degenerate d orbitals Fe's Mössbauer splittings were mostly 1.6 to 3 times too large."}, "notes": ["The gradients are for atoms at rest. Vzz is the tensor's principal value of largest size. A coupling is the size of eQVzz/h, for the isotope's tabulated quadrupole moment Q (Stone, IAEA, INDC(NDS)-0833, 2021). A site's number counts its element's sites in the structure's order.", "Spin–orbit coupling is left out, which can move the gradients at and beside Am. In our tests it moved some heavy elements' by next to nothing, and Bi's in Bi₂Se₃ by over half.", "The remaining notes are on the crystal's structure and ground state.", "Nearly all the compounds of Am from which the hull is built are copies of like elements' compounds, so a missing competing phase is likelier than usual.", "A partly filled 5f shell has several states in r²SCAN, and a calculation can end in one that is up to 0.1 eV per atom above the lowest, with another gap and another ranking of the magnetic orders. In our tests, r²SCAN's volumes for metals with moments on americium ran from 4 to 15% too large. In our tests against measurement, r²SCAN bound trivalent americium too weakly, by about 0.8 eV for each Am atom, and tetravalent by 0.4. So it can make americium divalent where it really isn't.", "The ground state's moments on americium are the spins alone, without the orbital moments that spin–orbit coupling brings. In trivalent americium, the usual kind, the orbital moment cancels the spin, so americium may really have no moment.", "DFT can miss strong correlation in the 5f bands of americium, so the real states at the Fermi level may be quite different.", "r²SCAN can give a metal moments that are too large, or that the real one lacks, and can choose the wrong order."], "caution": "Some of these results are doubtful; see the notes after them.", "structure": {"cell": {"a": 8.173, "c": 5.444}, "sites": [["La", "8c", 0.1008, 0.2982, 0], ["Am", "2a", 0, 0, 0.4966], ["N", "2a", 0, 0, 0.0747], ["N", "8c", 0.0956, 0.292, 0.5372]], "relaxed_in": "r²SCAN", "starting_structure": "a guess, made by putting other elements into another crystal's structure, with its cell estimated from like compounds, by learned potentials and a fit to DFT's volumes"}, "values": {"sites": {"La": {"Vzz_1e21_V_per_m2": -5.06, "asymmetry": 0.8, "isotope": "139La", "quadrupole_coupling_size_MHz": 25.2, "highest_NQR_line_MHz": 5.03}, "Am": {"Vzz_1e21_V_per_m2": null}, "N1": {"Vzz_1e21_V_per_m2": -0.3, "asymmetry": 0.68, "Vzz_axis": "at right angles to c", "isotope": "14N", "quadrupole_coupling_size_MHz": 0.148, "highest_NQR_line_MHz": 0.136}, "N2": {"Vzz_1e21_V_per_m2": -0.73, "asymmetry": 0.5, "Vzz_axis": "towards a neighbouring La", "isotope": "14N", "quadrupole_coupling_size_MHz": 0.362, "highest_NQR_line_MHz": 0.317}}}, "ground_state": {"method": "r²SCAN", "program": "dft", "energy_above_hull_meV_per_atom": 35, "magnetic_order": "antiferromagnetic", "kind_of_order_is_decided_in_this_method": false}, "notes_on_the_results": {"notes": ["In 10²¹ V/m², Vzz comes out as −15.2 (asymmetry 0.82) at Am. That isn't given as a value, since the f shell may be partly filled, and this calculation can't be relied on for which of its orbitals are filled.", "By Löwdin's projections, N1's p orbital along the axis of Vzz holds 1.36 electrons, and the two across it 1.37 each on average; N2's p orbital along the axis of Vzz holds 1.38 electrons, and the two across it 1.37 each on average. These counts move charge from anions to cations, so they compare only between sites with like neighbours, and to about 0.03 electron. In our tests an imbalance of under 0.2 electron followed the gradient poorly.", "At La, a coarser mesh of k-points may change the gradient by up to a quarter, or by 0.04 × 10²¹ V/m² where it is small.", "The gradients are those of the magnetic state, whose order, uneven filling of the orbitals or slight distortion can give a site a gradient or an asymmetry that the structure's symmetry forbids. Where it makes a site's atoms differ, the largest is given. Vzz runs from −0.73 to −0.50 at N2 and from −5.06 to +4.85 at La. An NQR line leaves out the hyperfine field of that order, which would split it.", "Where the asymmetry is near 1, Vzz's sign and axis say little.", "The remaining notes are on the crystal's structure and ground state.", "The magnetic order is undecided, since the lowest states are too close to rank with confidence.", "In its magnetic order, a distortion strains the crystal by up to 0.9% and shifts atoms by up to 0.05 Å, which is averaged out in the structure that is given.", "The ground state's bands, in r²SCAN, touch or overlap only slightly, and that functional can close a real gap.", "Spin–orbit coupling takes the ground state's density of states at the Fermi level from 0.09 to 0.20 per eV per atom."]}, "run_times": {"this_property": ["r²SCAN single point with electric field gradients, 2 runs (20 atoms, spin-polarised): 81 s (288 k-points) and 3.2 min (576 k-points) on 16 vCPUs (Intel Xeon).", "r²SCAN single point (20 atoms, 288 k-points, spin-polarised): 2.0 min on 16 vCPUs (Intel Xeon).", "Together these used 1.7 vCPU-hours."]}}